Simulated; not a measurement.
{"formula": "Pd2Pt3", "space_group": "I4/mmm", "property": "optical response and colour of a metal", "method": {"name": "r²SCAN", "program": "dft", "known_error": "In our tests on 21 metals, its reflectance near 633 nm missed the measured one by 4 percentage points in the median, but by 19 to 28 in copper, TiN and AuAl₂, and in an earlier test by 38 in VN."}, "notes": ["The spectrum is that of independent particles, without local fields or spin–orbit coupling. The free electrons' damping isn't calculated, but taken as 0.1 eV. The transitions between bands are smeared by 0.1 eV, and their lifetimes, which would smooth peaks and dips, are left out.", "A reflectance is a flat surface's at normal incidence, and the colour is that of its mirror reflection in daylight. They and ε are means over polarisations. The film is free-standing and has that mean ε, and the sunlight is AM1.5G. The sphere is far smaller than the wavelength, and a value for a range is a mean over photon energy.", "These are the figures of the magnetic order that is given, and can change much with that order. The plasma energy and colour can be far off if the moments are false.", "The lowest plasmon is taken as the first energy at which ε₁ rises through zero with an ε₂ under 2, or under 5 if that zero is sharp.", "The remaining notes are on the crystal's structure and ground state.", "r²SCAN can give a metal moments that are too large, or that the real one lacks, and can choose the wrong order."], "caution": "The crystal's structure or ground state is in some doubt; see the notes after the results.", "values": {"unscreened_plasma_energy_of_free_electrons_eV": 7.19, "least_unscreened_plasma_energy_over_polarisations_eV": 6.85, "polarisation_of_plasmon_and_onset": "none, as they are those of the mean ε", "lowest_plasmon_eV": null, "interband_onset_eV": null, "reflectance_percent": {"450 nm": 70, "550 nm": 75, "633 nm": 78, "650 nm": 79}, "permittivity_at_633_nm": {"ε1": -24, "ε2": 21}, "interband_ε2": {"0.5 eV": 100, "0.75 eV": 64, "1 eV": 47, "1.25 eV": 37, "1.5 eV": 31, "2 eV": 19, "3 eV": 11, "5 eV": 4.2}, "plasmonic_quality_−ε1/ε2_at_633_nm": 1.1, "colour_CIELAB": {"L*": 90, "a*": 0, "b*": 4, "C*": 4}, "sunlight_absorbed_by_an_opaque_piece_percent": 21, "daylight_through_a_10_nm_film_percent": 19, "width_of_hyperbolic_range_eV": 0.0, "absorption_of_a_small_sphere_in_water_um2_per_um3": {"400 to 700 nm": 12, "700 to 1350 nm": 2.1}, "mean_interband_ε2_from_800_to_2500_nm": 52}, "structure": {"cell": {"a": 2.773, "c": 19.678}, "sites": [["Pd", "4e", 0, 0, 0.4001], ["Pt", "2a", 0, 0, 0], ["Pt", "4e", 0, 0, 0.1997]], "relaxed_in": "r²SCAN", "starting_structure": "a calculated one from the Alexandria database"}, "ground_state": {"method": "r²SCAN", "program": "dft", "energy_above_hull_meV_per_atom": 13, "magnetic_order": "ferromagnetic"}, "notes_on_the_results": {"notes": ["The free electrons' plasma energy is 7.19 eV (7.4 across c and 6.8 along c). The mean ε₁ first rises through zero at 7.36 eV, but with an ε₂ of 3.3 that is too damped to count as a plasmon. With such a loss a zero counts only if its width is under a fifth of its energy, and this one's width is more than that energy. The mean ε has no plasmon up to 24 eV.", "The mean ε₂ of the transitions between bands is already over 1 at 0.3 eV, the lowest energy that is looked at, so no onset is given.", "The absorption of a small sphere of it in water has no strong, clear peak between 0.5 and 5 eV, but rises to 124 μm² per μm³ by 5 eV. The sphere's plasmon needs ε₁ near −3.5 and a small ε₂.", "From 7.26 eV to 7.43 eV, ε₁ is negative for one polarisation and positive for another. But to count as hyperbolic it has to be larger in size than ε₂ in both, and no such range is 0.05 eV wide. Within that stretch it comes nearest at 7.32 eV, where ε is −0.05 + 3.4i across c and 0.05 + 3.1i along c.", "The remaining notes are on the crystal's structure and ground state.", "The moments vanish in a run with spin–orbit coupling, so the magnetic order that is given may exist only without it."]}, "run_times": {"this_property": ["r²SCAN single point with independent-particle optics (5 atoms, 1,323 k-points, 49 empty bands, spin-polarised): 42 min on 4 vCPUs (AMD EPYC)."]}}